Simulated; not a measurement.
{"formula": "MoOF4", "space_group": "P2_1/c", "property": "dielectric response", "method": {"name": "r²SCAN perturbation theory for the field, and r²SCAN+rVV10 finite displacements for the vibrations, at 0 K", "program": "dft", "known_error": "In our tests against measurements, in r²SCAN, electronic permittivities under 5, in transition metals' compounds, were typically 10% off (4 crystals), and static ones under 20 were 4% off (85, mostly measured at room temperature)."}, "notes": ["The indices and the reflectance, at normal incidence, hold well below the gap and above the vibrations, and the polarisability is by Clausius and Mossotti's relation. A single permittivity is a mean over directions, and the single index and the reflectance follow from the mean electronic permittivity. The principal indices are listed lowest first, and the birefringence is their spread.", "Tensors have x along a and y in the plane of a and b, and a Born tensor is that of the atom at its site's listed position, with a row for each direction of the field. An element's sites are numbered in the structure's order.", "The listed frequencies are harmonic, at Γ and transverse, with each degenerate set given once. Stability away from Γ wasn't calculated.", "The remaining notes are on the crystal's structure and ground state.", "In a wide-gap oxide of Ti, V, Nb, Ta, Mo or W, the gap in r²SCAN+rVV10 is typically 0 to 15% below the measured edge of absorption, by our tests."], "values": {"static_permittivity": 4.56, "electronic_permittivity": 2.46, "ionic_permittivity": 2.1, "refractive_index": 1.57, "principal_refractive_indices": [1.553, 1.571, 1.582], "birefringence": 0.029, "reflectance_below_the_gap": 0.049, "electronic_polarisability_Å3_per_formula_unit": 6.59, "static_permittivity_tensor": [[5.94, 0, -0.08], [0, 3.61, 0], [-0.08, 0, 4.14]], "electronic_permittivity_tensor": [[2.5, 0, 0.01], [0, 2.41, 0], [0.01, 0, 2.47]], "born_charges_e": [{"site": "Mo1", "mean": 4.69, "tensor": [[5.03, 0.11, 0.22], [0.19, 4.53, -0.16], [0.38, 0, 4.53]]}, {"site": "Mo2", "mean": 4.63, "tensor": [[4.91, -0.06, -0.18], [-0.08, 4.56, -0.24], [-0.39, 0.05, 4.43]]}, {"site": "O1", "mean": -0.83, "tensor": [[-0.78, -0.01, -0.6], [0.02, -0.39, 0], [-0.57, -0.06, -1.33]]}, {"site": "O2", "mean": -0.83, "tensor": [[-0.79, 0.24, 0.5], [0.24, -0.59, -0.38], [0.47, -0.39, -1.11]]}, {"site": "F1", "mean": -1.21, "tensor": [[-1.51, 0.04, 1.1], [0.03, -0.57, -0.13], [1.08, -0.08, -1.56]]}, {"site": "F2", "mean": -0.9, "tensor": [[-1.65, 0.32, -0.32], [0.26, -0.55, 0.05], [-0.35, 0.07, -0.5]]}, {"site": "F3", "mean": -0.9, "tensor": [[-0.54, 0.23, -0.12], [0.14, -1.68, 0.36], [-0.13, 0.42, -0.49]]}, {"site": "F4", "mean": -0.84, "tensor": [[-0.47, 0, 0.07], [-0.01, -1.47, 0.39], [0.08, 0.34, -0.59]]}, {"site": "F5", "mean": -0.86, "tensor": [[-0.49, -0.05, -0.05], [-0.03, -1.11, 0.63], [-0.02, 0.6, -0.99]]}, {"site": "F6", "mean": -0.88, "tensor": [[-0.54, -0.26, 0.01], [-0.21, -1.67, -0.13], [0.05, -0.09, -0.44]]}, {"site": "F7", "mean": -0.87, "tensor": [[-1.61, -0.17, 0.42], [-0.12, -0.47, 0.02], [0.41, 0.06, -0.51]]}, {"site": "F8", "mean": -1.2, "tensor": [[-1.55, -0.37, -1.06], [-0.39, -0.6, -0.26], [-1.01, -0.26, -1.44]]}], "infrared_active_frequencies_cm-1": [26, 37, 40, 47, 55, 68, 69, 79, 81, 82, 84, 99, 110, 122, 125, 129, 135, 151, 153, 166, 166, 170, 173, 178, 188, 214, 219, 223, 230, 239, 244, 244, 250, 255, 256, 265, 267, 299, 300, 308, 308, 311, 311, 317, 317, 335, 335, 341, 343, 520, 524, 546, 548, 667, 669, 671, 677, 692, 697, 704, 705, 710, 714, 719, 760, 1069, 1070, 1083, 1084], "permittivity_that_each_adds": [0.0, 0.0, 0.01, 0.02, 0.02, 0.0, 0.01, 0.0, 0.01, 0.0, 0.02, 0.0, 0.1, 0.14, 0.0, 0.01, 0.22, 0.0, 0.0, 0.0, 0.04, 0.18, 0.0, 0.04, 0.01, 0.0, 0.01, 0.1, 0.0, 0.04, 0.03, 0.03, 0.09, 0.03, 0.2, 0.01, 0.0, 0.01, 0.0, 0.01, 0.0, 0.01, 0.02, 0.0, 0.01, 0.0, 0.0, 0.0, 0.01, 0.13, 0.0, 0.09, 0.01, 0.0, 0.06, 0.05, 0.03, 0.03, 0.13, 0.06, 0.01, 0.0, 0.01, 0.01, 0.0, 0.0, 0.03, 0.01, 0.0], "other_optical_frequencies_cm-1": [27, 36, 36, 43, 47, 54, 58, 60, 74, 77, 80, 82, 89, 89, 105, 114, 122, 126, 134, 135, 157, 162, 169, 171, 171, 175, 181, 189, 216, 219, 223, 226, 241, 246, 248, 251, 259, 261, 265, 272, 302, 304, 310, 313, 317, 317, 322, 324, 336, 336, 342, 346, 520, 525, 546, 550, 663, 671, 674, 674, 692, 702, 704, 711, 714, 714, 750, 764, 1071, 1072, 1082, 1084], "highest_polar_longitudinal_frequency_cm-1": 1092}, "structure": {"cell": {"a": 5.364, "b": 16.391, "c": 7.669, "beta": 92.29}, "sites": [["Mo", "4e", 0.2334, 0.1087, 0.0928], ["Mo", "4e", 0.241, 0.6429, 0.0108], ["O", "4e", 0.0624, 0.6399, 0.8307], ["O", "4e", 0.3853, 0.0717, 0.9277], ["F", "4e", 0.0124, 0.1613, 0.3202], ["F", "4e", 0.0889, 0.582, 0.4723], ["F", "4e", 0.1926, 0.2158, 0.0279], ["F", "4e", 0.2305, 0.5375, 0.0917], ["F", "4e", 0.2496, 0.0241, 0.2503], ["F", "4e", 0.3007, 0.753, 0.0377], ["F", "4e", 0.4505, 0.1271, 0.5757], ["F", "4e", 0.5099, 0.1506, 0.2349]], "relaxed_in": "r²SCAN+rVV10", "starting_structure": "a measured one from the Crystallography Open Database"}, "ground_state": {"method": "r²SCAN+rVV10", "program": "dft", "energy_above_hull_meV_per_atom": 0, "magnetic_order": "none"}, "notes_on_the_results": {"notes": ["Of the 2.10 that the ions add to the mean permittivity, 0.22 comes from the vibration at 135 cm⁻¹ (kinetic energy 55% F, 24% Mo and 21% O), 0.20 from that at 256 cm⁻¹ (71% F and 23% Mo) and 0.18 from that at 170 cm⁻¹ (87% F). The lowest vibration that adds 0.1 or more is at 122 cm⁻¹ (59% F, 23% Mo and 18% O), and adds 0.14. The polar vibrations' mean frequency, weighted by what each adds and taken over inverse squares, is 199 cm⁻¹. That leaves out those under 110 cm⁻¹, which together add only 0.08.", "The lowest optical vibration's kinetic energy is 52% Mo and 40% F, and the highest one's 85% O and 15% Mo.", "The structure's symmetry forbids piezoelectricity.", "The remaining notes are on the crystal's structure and ground state.", "Its volume ends 8% smaller than in the measured structure from which it began. The calculation leaves out thermal and zero-point expansion."]}, "run_times": {"this_property": ["r²SCAN+rVV10 finite-difference Γ-point phonons with their ground state (48 atoms, 18 k-points): 19 min on 16 vCPUs (Intel Xeon).", "r²SCAN DFPT permittivity and Born charges with their ground state (48 atoms, 18 k-points, further k-points of its own for the field's response): 54 s on 16 vCPUs (AMD EPYC).", "Together these used 5.2 vCPU-hours."]}}